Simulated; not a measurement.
{"formula": "BiScO4", "space_group": "Cmmm", "property": "point defect", "of": {"defect": "interstitial O"}, "method": {"name": "HSE06 supercell at one k-point, with the atoms held where r²SCAN left them after a search in PBEsol, and corrected for its size", "program": "VASP 6.6.1, with our DFT code for the band gap and the permittivities, and pydefect 0.10.1 for the correction", "known_error": "This sort of defect wasn't checked systematically, but donors' levels deeper than 0.1 eV were 0.3 eV from measured ones on average, and anion vacancies' 0.5 eV."}, "notes": ["Charges from +2 to −2 were calculated, in a supercell of 72 atoms whose images lie 9.7 Å apart. There, at one mean-value k-point, away from Γ, VASP relaxed 17 defect structures with PBEsol, and then, with r²SCAN, the best at each charge that the defect held. A relaxation stops, often at its first step in the second functional, once it is predicted to gain under 4 meV more in the first or 8 meV in the second, and that gain is counted. One that runs out of steps may have up to 50 meV left. The size correction (after Kumagai and Oba) uses a static permittivity of 16.5 to 17.6 by axis.", "Each charge's spin was chosen at a k-point that splits degenerate levels, and in PBEsol unless another came close there, so a higher one may be the true one. Only its likeliest places were calculated, so a lower one may have been missed. Only the nearest neighbours are listed, so longer bonds may be left out."], "caution": "Some of these results are doubtful; see the notes after them.", "structure": {"cell": {"a": 6.735, "b": 6.992, "c": 3.282}, "sites": [["Bi", "2a", 0, 0, 0], ["Sc", "2c", 0.5, 0, 0.5], ["O", "4g", 0.3059, 0, 0], ["O", "4j", 0, 0.1952, 0.5]], "relaxed_in": "r²SCAN", "starting_structure": "a calculated one from the Alexandria database"}, "values": {"host_band_gap_eV": 1.75, "stable_charges": [1, 0], "transition_levels": [{"charges": "+1/0", "above_valence_band_eV": 0.87, "below_conduction_band_eV": 0.88}]}, "ground_state": {"method": "r²SCAN", "program": "our DFT code", "energy_above_hull_meV_per_atom": 22, "magnetic_order": "none"}, "notes_on_the_results": {"notes": ["VASP then ran HSE06 on four of the defect's structures and on the perfect cell, with the atoms held. Those are the states that were stable in r²SCAN or might become so, and the hybrid hasn't tested any other charge. The valence-band top is the perfect cell's highest level, moved by r²SCAN's step from its k-point to the true top, and the gap of 1.7 eV is HSE06's by our DFT code. These values leave out spin–orbit coupling, which widens the ground state's gap by 0.04 eV.", "As the Fermi level rises through the gap, the defect's charge goes from +1 to 0. (+1/0) lies 0.87 eV above the valence-band top and 0.88 eV below the conduction-band bottom. No negative state was found to be stable in the gap.", "Counting from the valence-band top, the study from r²SCAN's energies, in the same gap, has (+2/+1) at 0.07 eV; (+1/0) at 0.93 eV.", "At a charge of 0, it has 1 O at 1.48 Å, and one O atom has moved 0.8 Å away from it. At a charge of +1, with one unpaired electron and 80% of the atoms' spin on two O, it has 1 O at 1.39 Å.", "At a charge of +1, HSE06 leaves a force of 1.9 eV/Å, net of any in the perfect cell, on an atom, so that state might gain up to some tenths of an eV by relaxing.", "The remaining notes are on the crystal's structure and ground state.", "At its size, the gap in r²SCAN is typically 20 to 40% too narrow, by our tests, and can be under half the real one."]}, "run_times": {"this_property": ["Our DFT code, r²SCAN single point (6 atoms, 128 k-points): 5 s on 4 vCPUs (AMD EPYC).", "Our DFT code, HSE06 single point with band energies (6 atoms, 216 k-points, bands at 1 k-point): 31 s on 16 vCPUs (AMD EPYC).", "Our DFT code, r²SCAN single point with band energies (6 atoms, 216 k-points, bands at 4 k-points): 6 s on 4 vCPUs (AMD EPYC).", "Our DFT code, r²SCAN DFPT Γ-point phonons, permittivity and Born charges with their ground state (6 atoms, 512 k-points, further k-points of its own for the field's response): 42 s on 16 vCPUs (AMD EPYC).", "pydefect, finite-size charge corrections, 19 runs: 2 to 3 s each on 4 vCPUs (AMD EPYC), summing to 42 s.", "Its runs, timed or not, include those on the perfect crystal, and the semilocal search for the defect's structures."]}}